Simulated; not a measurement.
{"formula": "SrCu2Zn2", "space_group": "I4/mmm", "property": "plasma frequency and Fermi velocity", "method": {"name": "r²SCAN", "program": "The DFT code and BoltzTraP2 26.3.1", "known_error": "In our tests on 28 metals, its plasma frequencies missed the measured ones by 13% in the median and were mostly too high, most of all in the magnets Fe and FeSn, at 1.7 and 2.6 times the measured."}, "notes": ["BoltzTraP2 interpolated the bands from 525 irreducible k-points. The sums over the Fermi surface are at 300 K, without spin–orbit coupling. The plasma frequency is Drude's, unscreened. All electrons are taken to have one mean free path λ, which isn't calculated. Correlations that make electrons heavier are left out."], "values": {"plasma_frequency_eV": 6.07, "rms_fermi_velocity_1e5_m_per_s": 7.35, "resistivity_times_mean_free_path_1e-16_ohm_m2": 11.1, "lowest_plasma_frequency_eV": 5.02, "highest_plasma_frequency_eV": 6.54, "resistivity_times_mean_free_path_along_best_axis_1e-16_ohm_m2": 9.66, "resistivity_times_mean_free_path_along_worst_axis_1e-16_ohm_m2": 15.9}, "structure": {"cell": {"a": 4.239, "c": 10.375}, "sites": [["Sr", "2a", 0, 0, 0], ["Cu", "4e", 0, 0, 0.3803], ["Zn", "4d", 0, 0.5, 0.25]], "relaxed_in": "r²SCAN", "starting_structure": "a calculated one from the Open Quantum Materials Database"}, "ground_state": {"method": "r²SCAN", "program": "dft", "energy_above_hull_meV_per_atom": 65, "magnetic_order": "none"}, "notes_on_the_results": {"notes": ["The plasma frequency is 6.54 eV in the ab plane and 5.02 along c, with a root mean square of 6.07. On their own k-mesh, these sums have 0.49 states per eV and atom at the Fermi level.", "The resistivity times λ is 9.66 × 10⁻¹⁶ Ω m² in the ab plane and 15.9 along c, with a harmonic mean of 11.1."]}, "run_times": {"this_property": ["r²SCAN single point with band energies, 4 runs (5 atoms, 512 k-points): from 10 s (bands at 89 k-points) to 44 s (bands at 210 k-points) on 4 vCPUs, summing to 94 s.", "r²SCAN single point with band energies (5 atoms, 512 k-points, bands at 525 k-points): 7 s on 16 vCPUs (AMD EPYC).", "BoltzTraP2, band interpolation and Boltzmann transport, 3 runs (5 atoms, 5 bands): from 10 s (89 irreducible k-points) to 12 s (210 irreducible k-points) on 4 vCPUs (AMD EPYC), summing to 32 s.", "Together these used 10 vCPU-minutes."]}}